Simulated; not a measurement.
{"formula": "CdTe", "space_group": "F-43m", "property": "a dopant's or impurity's charge states, levels and formation energy", "of": {"defect": "Li on Cd's site"}, "series": ["Guests on Cd's site in CdTe (F-43m)", "Li on Cd's site in different crystals"], "results": {"r²SCAN+rVV10": {"method": {"name": "r²SCAN+rVV10 supercell at one k-point, searched from several starting structures in PBEsol, corrected for its size, and set against HSE06's band edges, with the energies of the states that are stable or nearly so from a larger supercell of 128 atoms at four k-points", "program": "VASP 6.6.1 for the supercells and the alignment of the band edges, and our DFT code for the host's permittivities, gap in HSE06 and competing phases, with our own scripts for the search, the relaxations and the size correction", "known_error": "As it's run here, 23 levels of single acceptors were 0.20 eV from measured ones on average, or 48% of their mean depth, and mostly too deep. It gave no value for 1 more, which may be the harder ones. The tests of the method as it's run here weren't blind: the calculation, and our rules for which values count, were refined after results on those cases had been seen, though nothing was fitted to them. With earlier builds and no larger supercell, a blind test missed our pass mark on 15 acceptors, whose depths were 0.20 eV from measured ones on average (75% of the mean depth), and mostly too large. Formation energies were checked only for 8 interstitial 3d metals in Si, and were 0.43 eV (16%) from measured ones on average, and mostly too low.", "formation_energies": "They are VASP's, all raised by 0.03 eV, which is our DFT code's difference from it on single points at a charge of −1, each with its own elements. That is because VASP's PAW files here are lighter."}, "values": {"host_band_gap_in_HSE06_eV": 1.57, "stable_charges": [0, -1], "transition_levels": [{"charges": "0/-1", "rests_on": "a hydrogen-like model with r²SCAN's band mass", "above_valence_band_eV": 0.07, "below_conduction_band_eV": 1.5, "kind": "shallow acceptor"}], "formation_energy_with_fermi_level_at_valence_band_top_eV": {"0": 0.95, "-1": 1.02}, "formation_energy_with_fermi_level_in_mid_gap_eV": 0.24, "growth_for_these_energies": {"favours_the_defect": "most", "chemical_potentials_from_elements_at_0_K_eV": {"Li": -1.77, "Cd": -1.03}, "in_equilibrium_with": ["elemental Te", "solid Li₂Te from the Materials Project"]}}, "bader_charges": {"method": "Bader's partition of r²SCAN+rVV10's density in our DFT code, on VASP's structures and spins, in units of e. They are usually much smaller than formal charges.", "by_the_cell's_charge": {"−1": {"guest": 0.87, "atom_that_it_replaces": 0.61, "nearest_neighbours": [{"element": "Te", "count": 4, "mean_charge": -0.75, "in_the_perfect_crystal": -0.61}]}}}, "second_code": {"method": "Our DFT code repeated the stable states in r²SCAN+rVV10 as single points on VASP's structures and spins, with its own PAW files and its own energies of the elements. It then searched each for a lower electronic state, with the spin free and the atoms held. The structures, the band edges, any change in a larger supercell and any hydrogen-like estimate are taken from the first calculation, so those aren't checked.", "formation_energy_from_the_elements_in_mid_gap": {"VASP_eV": -0.53, "dft_eV": -0.5, "difference_as_percent": 5.5}, "search_by_charge": {"−1": "It found no state more than 0.05 eV lower."}}}, "HSE06": {"method": {"name": "HSE06 supercell at one k-point, with the atoms relaxed from where r²SCAN+rVV10 left them after a search in PBEsol, and corrected for its size, with r²SCAN+rVV10's changes of energy in a larger supercell of 128 atoms at four k-points", "program": "Our DFT code, after the semilocal runs in VASP 6.6.1, with our own scripts for the search, the relaxations and the size correction", "known_error": "As it's run here, 22 levels of single acceptors were 0.12 eV from measured ones on average, or 29% of their mean depth. It gave no value for 2 more, which may be the harder ones. The tests of the method as it's run here weren't blind: the calculation, and our rules for which values count, were refined after results on those cases had been seen, though nothing was fitted to them."}, "values": {"host_band_gap_eV": 1.57, "stable_charges": [0, -1], "transition_levels": [{"charges": "0/-1", "rests_on": "a hydrogen-like model with r²SCAN's band mass", "above_valence_band_eV": 0.07, "below_conduction_band_eV": 1.5, "kind": "shallow acceptor"}]}}, "DD-RSH-CAM": {"method": {"name": "DD-RSH-CAM supercell at one k-point, with the atoms relaxed from where r²SCAN+rVV10 left them after a search in PBEsol, and corrected for its size, with r²SCAN+rVV10's changes of energy in a larger supercell of 128 atoms at four k-points", "program": "Our DFT code, after the semilocal runs in VASP 6.6.1, with our own scripts for the search, the relaxations and the size correction", "known_error": "As it's run here, 20 levels of single acceptors were 0.53 eV from measured ones on average, or 122% of their mean depth, and mostly too deep. We count that as a miss. It gave no value for 4 more, which may be the harder ones. The tests of the method as it's run here weren't blind: the calculation, and our rules for which values count, were refined after results on those cases had been seen, though nothing was fitted to them."}, "values": {"host_band_gap_eV": 1.96, "stable_charges": [1, -1], "further_charges_may_be_stable": true, "transition_levels": [{"charges": "+1/-1", "above_valence_band_eV": 0.08, "below_conduction_band_eV": 1.88}]}}}, "formation_energy_from_the_elements_in_mid_gap": {"about": "The guest comes from its element at 0 K, and any atom that it replaces returns to its own, so no compound limits their chemical potentials. The Fermi level is in the middle of HSE06's gap, and each method has its own lowest charge there. The elements have r²SCAN's structures and magnetic orders in each method, but for weak moments and moves worth under 0.05 eV, and any change that r²SCAN found in a larger supercell is added in each. Unless it's noted otherwise, the r²SCAN and rev-vdW-DF2 values are VASP's, shifted by our DFT code's difference from it on single points in r²SCAN. The HSE06 value comes from the same code and supercells as its levels, with no dispersion forces. The rev-vdW-DF2 value comes from single points in VASP on r²SCAN's structures and spins, at each charge within 0.5 eV of the lowest in r²SCAN. HSE06's and rev-vdW-DF2's formation energies haven't been checked against measurements.", "r²SCAN+rVV10": {"program": "VASP, shifted towards our DFT code", "charge": -1, "energy_eV": -0.5}, "HSE06": {"program": "our DFT code", "charge": -1, "energy_eV": -0.39, "by_charge_with_fermi_level_at_valence_band_top_eV": {"−1": 0.39}}, "rev-vdW-DF2": {"program": "VASP, shifted towards our DFT code", "charge": -1, "energy_eV": -0.59}, "agreement": {"on_the_sign": "they agree", "spread_eV": 0.2, "spread_as_percent_of_the_mean_size": 41}}, "explaining_quantities": {"about": "These are for the first supercell, and the charges that came out stable, except those whose energy is only an estimate. Each functional relaxes from the last one's structure, and stops once it's predicted to gain under 8 meV more (16 in r²SCAN, after its first step), so distances may be a few hundredths of an Å off its own minimum, or still the last one's. One k-point can split bonds that should be equal, by as much as 6% for a soft centre in a narrow gap, and so a splitting of that size doesn't show a real distortion. A guest's move off its site may be false too. Orbitals are Kohn–Sham ones at the supercell's one k-point, which misses the band edges, and count from that functional's own valence-band top with no correction for the cell's charge, so they aren't transition levels. The nearest atoms needn't all be bonded.", "host_band_edges_on_r²SCAN+rVV10's_structure_with_the_mean_potentials_aligned": {"r²SCAN+rVV10": {"valence_band_top_eV": 0.0, "conduction_band_bottom_eV": 1.17}, "HSE06": {"valence_band_top_eV": -0.25, "conduction_band_bottom_eV": 1.32}}, "host_static_permittivity_in_r²SCAN_principal_values": [10.4, 10.4, 10.4], "r²SCAN+rVV10": {"moments_and_shares": "within VASP's atomic spheres", "nearest_atoms_of_the_replaced_atom_Å": {"Te": [2.81, 2.82, 2.83, 2.83]}, "by_charge": {"-1": {"no_atom_moved_in_this_functional": true, "nearest_atoms_Å": {"Te": [2.72, 2.73, 2.73, 2.73]}, "guest_off_its_site_Å": 0.06, "largest_move_of_a_host_atom_Å": 0.14, "the_cell's_moment_μB": 0, "highest_filled_orbital": {"eV": -0.01, "percent_on_the_guest": 0}, "lowest_empty_orbital": {"eV": 2.17, "percent_on_the_guest": 0}}}}, "HSE06": {"moments_and_shares": "Hirshfeld's and Voronoi's, in our DFT code", "nearest_atoms_of_the_replaced_atom_Å": {"Te": [2.81, 2.82, 2.83, 2.83]}, "by_charge": {"-1": {"no_atom_moved_in_this_functional": true, "nearest_atoms_Å": {"Te": [2.72, 2.73, 2.73, 2.73]}, "guest_off_its_site_Å": 0.06, "largest_move_of_a_host_atom_Å": 0.14, "the_cell's_moment_μB": 0, "highest_filled_orbital": {"eV": -0.05, "percent_on_the_guest": 1}, "lowest_empty_orbital": {"eV": 2.62, "percent_on_the_guest": 0}}}}, "DD-RSH-CAM": {"moments_and_shares": "Hirshfeld's and Voronoi's, in our DFT code", "nearest_atoms_of_the_replaced_atom_Å": {"Te": [2.81, 2.82, 2.83, 2.83]}, "by_charge": {"+1": {"nearest_atoms_Å": {"Te": [2.61, 2.61, 2.78, 2.78]}, "guest_off_its_site_Å": 0.68, "largest_move_of_a_host_atom_Å": 0.95, "the_cell's_moment_μB": 0, "highest_filled_orbital": {"eV": -0.13, "percent_on_the_guest": 1}, "lowest_empty_orbital": {"eV": 1.8, "percent_on_the_guest": 1}}, "-1": {"nearest_atoms_Å": {"Te": [2.7, 2.71, 2.71, 2.71]}, "guest_off_its_site_Å": 0.07, "largest_move_of_a_host_atom_Å": 0.16, "the_cell's_moment_μB": 0, "highest_filled_orbital": {"eV": -0.05, "percent_on_the_guest": 1}, "lowest_empty_orbital": {"eV": 3.0, "percent_on_the_guest": 1}}}}}, "structure": {"host": {"relaxed_in": "r²SCAN+rVV10", "relaxed_by": "our DFT code", "cell": {"a": 6.517}, "sites": [["Cd", "4a", 0, 0, 0], ["Te", "4c", 0.25, 0.25, 0.25]], "starting_structure": "a measured one from the Crystallography Open Database"}, "defect_in_r²SCAN+rVV10": {"supercell_vectors_Å": [[9.775, 0.0, -9.775], [0.0, 9.775, -9.775], [9.775, 9.775, 0.0]], "the_16_nearest_atoms_from_the_guest_by_charge_Å": {"-1": [["Te", 1.55, 1.61, 1.55], ["Te", -1.55, 1.62, -1.55], ["Te", 1.61, -1.53, -1.59], ["Te", -1.59, -1.53, 1.61], ["Cd", -3.23, -3.17, 0.06], ["Cd", 0.07, -3.18, -3.23], ["Cd", 3.24, -3.16, -0.03], ["Cd", -0.04, -3.17, 3.25], ["Cd", -3.21, 0.11, -3.21], ["Cd", 3.22, 0.12, 3.22], ["Cd", 3.25, 0.02, -3.23], ["Cd", -3.23, 0.02, 3.24], ["Cd", -0.04, 3.28, -3.21], ["Cd", 0.04, 3.28, 3.22], ["Cd", 3.22, 3.29, 0.06], ["Cd", -3.22, 3.29, -0.05]]}}}, "notes": {"on all the methods": ["Charges from +1 to −1 were calculated, in a supercell of 54 atoms whose images lie 13.8 Å apart. There, at one mean-value k-point, away from Γ, VASP relaxed 27 defect structures with PBEsol, and then, with r²SCAN+rVV10, the best at each charge that the defect held. A relaxation stops, often at its first step in the second functional, once it is predicted to gain under 4 meV more in the first or 8 meV in the second (16 after its first step), and that gain is counted. One that runs out of steps may have up to 50 meV left. The size correction (after Kumagai and Oba) uses a static permittivity of 10.4. Of the structures in PBEsol, 16 began from random distortions, at charges of +1 and −1, and twelve of these came to no usable end. Where PBEsol left other forms near the best there, the lowest few were relaxed in r²SCAN+rVV10 too. Last, one in PBEsol began from the best structure of a nearby charge. That stage found no clearly lower state that is counted.", "Only the nearest neighbours are listed, so longer bonds may be left out.", "Every value leaves out spin–orbit coupling, which in r²SCAN+rVV10 narrows the host's gap by 0.26 eV (22%).", "The host was relaxed with its symmetry kept. On a coarser k-mesh that both codes took, VASP's gap with the supercell's PAW files differs from our DFT code's in HSE06 by −0.092 eV (−5.8%), and in DD-RSH-CAM by −0.060 eV (−3.1%). The conduction-band bottom is set by our DFT code's gap, so depths below it from VASP's cells would change by as much against VASP's own.", "DD-RSH-CAM's share of exact exchange comes from the electronic permittivity in r²SCAN, and wasn't made self-consistent. Fitted to the screening in the random-phase approximation on r²SCAN's bands, its inverse range is 1.14 Å⁻¹.", "The search can still miss a lower structure. In 91 settled defects of a random sample, twelve further random starting structures at each charge that they held lowered the least energy at some Fermi level by over 0.1 eV in 11, in r²SCAN's first supercell. The median of those falls was 0.4 eV (17% of the gap), and the largest 1.9 eV. Counting unstable charges too, 27 of 424 states fell by over 0.1 eV. This record's values include no such further random structures.", "To scale any error here, 0.1 eV is 6.3% of this crystal's gap in HSE06. The tests and other runs of ours that the methods' notes cite mostly used earlier builds of the programs."], "on r²SCAN+rVV10": ["Aligned by the mean electrostatic potential, HSE06's valence-band top lies 0.25 eV below r²SCAN+rVV10's, and its conduction-band bottom 0.15 eV above r²SCAN+rVV10's, whose gap is 1.17 eV with the supercell's settings. Unless it is said below, a deep level stays put while those edges move, so its depth changes by that edge's shift.", "With r²SCAN+rVV10, VASP also relaxed the states that are stable or nearly so in a larger supercell, of 128 atoms whose images lie 18.4 Å apart, and corrected them likewise. That changed their energies by −0.01 eV at −1. In that cell they and the perfect crystal were last relaxed with four k-points in place of one, which by itself changed their energies by up to 0.01 eV. The results include those changes, while the structures are the first cell's. Any other charge takes the change of the nearest one that was repeated. Counting from the valence-band top, the first cell alone gave (0/−1) shallow, about 0.075 eV from the valence-band top by a hydrogen-like model.", "The level (0/−1) is shallow: no deeper state of its hole was found by a search that began in PBEsol, and a hydrogen-like model with a calculated band mass of 0.6 free-electron masses binds it by roughly 0.075 eV. No positive state was found to be stable in the gap (though the crossing (+1/−1) lies only 0.14 eV inside the valence band).", "At a charge of −1, it has 4 Te at 2.73 Å, where Cd had 4 Te at 2.82 Å.", "At a charge of +1 it or the atoms near it can rearrange, but the best such structure that was found misses being stable by 0.35 eV where it comes nearest: it has 4 Te at 2.63 to 2.80 Å, where Cd had 4 Te at 2.82 Å, and lies 0.7 Å off the site, and 2 Te atoms have moved 0.9 Å off their sites, and two Te have formed a bond of 2.83 Å.", "With the Fermi level less than 0.55 eV below the conduction-band bottom its energy is below zero, so it would form until it had pushed the Fermi level back.", "The chemical potentials rest on energies at 0 K in r²SCAN+rVV10, by our DFT code, of the elements, the host and any competing phases, each relaxed within its symmetry and searched for lower magnetic states in small cells. Those phases were picked from lists of known and predicted crystals by earlier calculations and learned potentials' estimates, so one may have been missed. Unmeasured cells that seem to be only the host with a little of the guest weren't counted."], "on HSE06": ["Our DFT code then relaxed the perfect cell and three of the defect's structures in HSE06, on the same lattice but without dispersion forces. The perfect cell's atoms hardly moved. The valence-band top is the perfect cell's highest level, moved by HSE06's step from its k-point to the true top, and the gap of 1.6 eV is HSE06's by our DFT code.", "At each structure's end our DFT code searched for a lower electronic state, with the net spin free. The atoms were held in that search, so it can miss a state that is lower only once they have moved. For the states that count it found none more than 0.03 eV lower.", "With r²SCAN+rVV10, VASP also relaxed the states that are stable or nearly so in a larger supercell, of 128 atoms whose images lie 18.4 Å apart, and corrected them likewise. That changed their energies by −0.01 eV at −1. In that cell they and the perfect crystal were last relaxed with four k-points in place of one, which by itself changed their energies by up to 0.01 eV. HSE06 wasn't run in that cell, and its energies at those charges are given the same changes. Any other charge takes the change of the nearest one that was repeated.", "As the Fermi level rises through the gap, the defect's charge goes from 0 to −1. (0/−1) is shallow: no deeper state of its hole was found, and a hydrogen-like model with a calculated band mass of 0.6 free-electron masses binds it by roughly 0.075 eV. No positive state was found to be stable in the gap (though the crossing (+1/−1) lies only 0.06 eV inside the valence band).", "Counting from the valence-band top, the study from r²SCAN+rVV10's energies, in the same gap, has (0/−1) shallow, about 0.075 eV from the valence-band top by a hydrogen-like model.", "At a charge of −1, it has 4 Te at 2.73 Å, where Cd had 4 Te at 2.82 Å.", "At a charge of +1 it can rearrange, but the best such structure that was found misses being stable by 0.19 eV where it comes nearest: it has 4 Te at 2.62 to 2.80 Å, where Cd had 4 Te at 2.82 Å, and lies 0.7 Å off the site, and 2 Te atoms have moved 0.9 Å off their sites, and two Te have formed a bond of 2.78 Å.", "In HSE06 some of the charge is in a band at a charge of 0, so that state is left out.", "The defect's own relaxation in HSE06 gained 0.01 eV at +1 and 0.00 eV at −1.", "These further numbers aren't settled. A state at a charge of 0 isn't counted, since some of the charge is in a band. If it is counted, then by HSE06's own states, at +1, 0 and −1, (0/−1) lies 0.13 eV above the valence-band top. The energy of so spread a hole depends on the cell. At its one k-point, the perfect crystal's highest filled level lies 0.10 eV below the valence-band top, and the hole gains up to 0.07 eV by exchange with itself.", "A shallow level's depth isn't the hybrid's own, since the model takes the mass and permittivity that the study in r²SCAN used."], "on DD-RSH-CAM": ["Our DFT code then relaxed the perfect cell and three of the defect's structures in DD-RSH-CAM, on the same lattice but without dispersion forces. The perfect cell's atoms hardly moved. The valence-band top is the perfect cell's highest level, moved by DD-RSH-CAM's step from its k-point to the true top, and the gap of 2.0 eV is DD-RSH-CAM's by our DFT code. DD-RSH-CAM's share of exact exchange falls from 100% at short range to 13% at long range, which is the inverse of the crystal's electronic permittivity, and is half way between at 0.4 Å.", "At each structure's end our DFT code searched for a lower electronic state, with the net spin free. The atoms were held in that search, so it can miss a state that is lower only once they have moved. For the states that count it found none more than 0.03 eV lower.", "With r²SCAN+rVV10, VASP also relaxed the states that are stable or nearly so in a larger supercell, of 128 atoms whose images lie 18.4 Å apart, and corrected them likewise. That changed their energies by −0.01 eV at −1. In that cell they and the perfect crystal were last relaxed with four k-points in place of one, which by itself changed their energies by up to 0.01 eV. DD-RSH-CAM wasn't run in that cell, and its energies at those charges are given the same changes. Any other charge takes the change of the nearest one that was repeated.", "As the Fermi level rises through the gap, the defect's charge goes from +1 to −1. (+1/−1) lies 0.08 eV above the valence-band top and 1.88 eV below the conduction-band bottom. It takes more than one electron at once, but there the charge 0 lies 0.01 eV higher by a hydrogen-like estimate, so near that a negative U isn't shown.", "Counting from the valence-band top, the study from r²SCAN+rVV10's energies, in HSE06's gap of 1.6 eV, has (0/−1) shallow, about 0.075 eV from the valence-band top by a hydrogen-like model.", "At a charge of −1, it has 4 Te at 2.71 Å, where Cd had 4 Te at 2.82 Å. At a charge of +1, it has 4 Te at 2.61 to 2.78 Å, where Cd had 4 Te at 2.82 Å, and lies 0.7 Å off the site, and 2 Te atoms have moved 0.9 Å towards the defect's site, and two Te have formed a bond of 2.77 Å.", "In DD-RSH-CAM some of the charge is in a band at a charge of 0, so that state is left out.", "The defect's own relaxation in DD-RSH-CAM gained 0.02 eV at +1 and 0.01 eV at −1.", "These further numbers aren't settled. A state at a charge of 0 isn't counted, since some of the charge is in a band. If it is counted, then by DD-RSH-CAM's own states, at +1, 0 and −1, (0/−1) lies 0.26 eV above the valence-band top. The energy of so spread a hole depends on the cell. At its one k-point, the perfect crystal's highest filled level lies 0.10 eV below the valence-band top, and the hole gains up to 0.20 eV by exchange with itself.", "A charge of 0 came out stable in r²SCAN, and here its energy is only an estimate, so the level that skips it may be false.", "The level (+1/−1) lies so near the valence-band top that the charge +1 may not be stable.", "This Li has no valence electron left to give once the defect's charge is −1, so at +1 the further holes are on the host's atoms."]}, "run_times": ["HSE06 single point, with a search for lower states, in our DFT code (54 atoms): 471 s on 8 vCPUs (AMD EPYC).", "HSE06 relaxation, with a search for lower states, in our DFT code, 4 runs (54 atoms): 303 to 499 s each on 8 vCPUs (AMD EPYC, Intel Xeon).", "HSE06 band edges of the host in our DFT code (2 atoms): 4 s on 16 vCPUs (AMD EPYC).", "DD-RSH-CAM single point, with a search for lower states, in our DFT code (54 atoms): 766 s on 8 vCPUs (Intel Xeon).", "DD-RSH-CAM relaxation, with a search for lower states, in our DFT code, 4 runs (54 atoms): 616 to 808 s each on 8 vCPUs (AMD EPYC, Intel Xeon).", "DD-RSH-CAM band edges of the host in our DFT code (2 atoms): 7 s on 16 vCPUs (AMD EPYC).", "HSE06 single point of a reference in our DFT code, 2 runs (1 to 2 atoms): 7 to 17 s each on 8 vCPUs (AMD EPYC).", "r²SCAN+rVV10 single point, with a search for lower states, in our DFT code, 2 runs (54 atoms): 58 to 70 s each on 8 vCPUs (AMD EPYC).", "r²SCAN+rVV10 single point of a reference in our DFT code, 2 runs (1 to 2 atoms): 3 to 4 s each on 8 vCPUs (AMD EPYC)."]}